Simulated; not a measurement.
{"material": "amorphous Ni₅₉Ti₄₁", "family": "amorphous metals", "design": {"base": "Ni", "second": "Ti", "second_percent": 41, "third": null, "third_percent": 0, "fourth": null, "fourth_percent": 0}, "nominal_atomic_percent": {"Ni": 59.0, "Ti": 41.0}, "method": "The learned potential PET-MAD-S 1.6 cooled 6 melts of about 100 atoms (starting temperature 1600 to 1900 K) at 12 to 15 K/ps, with its pressure corrected to DFT's, to 45% of their starting temperature, and then to 300 K in a few ps. r²SCAN then relaxed each glass's atoms and volume at 0 K. So fast a quench leaves more disorder than a real glass has, and the composition may really crystallise or unmix. VASP then calculated the cells in r²SCAN at one k-point, without spin. A cell counts as relaxed if no force is over 0.15 eV/Å. A learned potential proposes how the ions follow a strain, and directions in which it slides are pinned. That can leave one cell's modulus a fifth too high. The moduli are Voigt's averages, an upper bound. Neighbours are counted within the mean of their solid-angle shells, and their means are over the atoms. The mean bond length averages each kind of bond's median. In the list of neighbours alone, the pairs of Ti with any metal are instead counted up to the first minimum in each pair's radial distribution function, pooled over our metallic glasses: 3.56 Å for Ni–Ti and 3.84 Å for Ti–Ti. Those minima are broad, and cutoffs that were 0.1 Å shorter would lower the count around Ti by 2%. The longest of those pairs needn't touch. The solid-angle shells leave out a large atom's furthest neighbours, so the mean coordination number is under this list's average of 13.4, and the mean bond length is shorter than it would be over this list's pairs. Counts up to those minima weren't in the check against measurements. The formation energy is from the elements' crystals and molecules, whose runs had their own cutoff and k-meshes, with no correction.", "check_against_measurements": {"summary": "Against measurements on amorphous metals, this method's mean error, and its root-mean-square error in a change, were: density 3% high and 9% (31 cases); Young's modulus 9% low and 17% (58 cases, and 2 with no value). Over amorphous materials of all sorts, they were 1% high and 2% for 50 bond lengths, and 1% high and 13% for 53 coordination numbers. No formation energy or thermal conductivity was compared. Magnetisations were compared almost only for alloys rich in Fe, Co and Ni. The spins start parallel, so a dilute alloy can keep a moment here and really be no ferromagnet, as Co₄₅Y₅₅ did, with 0.12 T.", "properties": {"density": {"bar": "missed, with an error in a change of 9%, against a bar of 5.5% and 80% for predicting no change", "least_change_taken_as_resolved": "10%"}, "Young's modulus": {"bar": "missed, with an error in a change of 17% (20% among films), against a bar of 11% and 81% for predicting no change", "least_change_taken_as_resolved": "22%"}}}, "density_g_per_cm3": {"mean": 6.999, "standard_error": 0.005, "cells": 6}, "youngs_modulus_gpa": null, "mean_coordination": {"mean": 12.28, "standard_error": 0.031, "cells": 6}, "mean_bond_length_angstrom": {"mean": 2.637, "standard_error": 0.004, "cells": 6}, "formation_energy_ev_per_atom": {"mean": -0.32, "standard_error": 0.003, "cells": 6}, "reuss_lower_bound_on_youngs_modulus_gpa": null, "neighbours": {"Ni": {"Ni": {"number": 5.588, "median_distance_angstrom": 2.557}, "Ti": {"number": 6.347, "median_distance_angstrom": 2.587}}, "Ti": {"Ni": {"number": 9.134, "median_distance_angstrom": 2.587}, "Ti": {"number": 6.407, "median_distance_angstrom": 3.092}}}, "notes_on_the_results": {"why_null": "Values of youngs_modulus_gpa and reuss_lower_bound_on_youngs_modulus_gpa that aren't known to be sound are left out."}, "run_times": ["melt and quench on the learned potential PET-MAD-S 1.6 (with VASP's single points, to correct its pressure), 6 runs (100 atoms): 5,646 to 7,266 s each on 4 vCPUs (AMD EPYC).", "r²SCAN relaxation in VASP, 6 runs (100 atoms): 1,072 to 3,222 s each on 16 vCPUs (AMD EPYC, Intel Xeon).", "r²SCAN elastic constants in VASP, 6 runs (100 atoms): 974 to 2,290 s each on 16 vCPUs (AMD EPYC)."]}